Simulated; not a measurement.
{"material": "amorphous Fe₇₄Si₁₃B₉Zr₂Co₁Cu₁", "nominal_atomic_percent": {"B": 9.0, "Co": 1.0, "Cu": 1.0, "Fe": 74.0, "Si": 13.0, "Zr": 2.0}, "how_its_cells_were_made": "The learned potential PET-OMat-S 1.0 cooled 4 melts of about 100 atoms (starting temperature 2500 to 2800 K) at 69 to 77 K/ps, with its pressure corrected to DFT's, to 45% of their starting temperature, and then to 300 K in a few ps. VASP, in r²SCAN at one k-point, with collinear spin from a ferromagnetic start, then relaxed each glass's atoms and volume at 0 K. So fast a quench leaves more disorder than a real glass has, and the composition may really crystallise or unmix.", "cell": "Number 1 of 4. One cell's values scatter about the glass's.", "atoms_in_the_cell": {"B": 8, "Co": 1, "Cu": 1, "Fe": 72, "Si": 13, "Zr": 2}, "structure": {"method": "A learned potential's quench, relaxed in r²SCAN by VASP.", "cubic_cell_side_angstrom": 10.401, "positions_angstrom": {"B": [[7.46, 0.03, 4.06], [8.76, 5.04, 3.56], [2.84, 3.08, 5.9], [5.04, 1.59, 2.79], [7.05, 0.47, 5.65], [0.01, 2.44, 4.48], [2.54, 8.42, 0.88], [0.79, 5.74, 1.88]], "Co": [[3.21, 1.74, 7.42]], "Cu": [[2.28, 7.92, 6.92]], "Fe": [[6.2, 3.2, 9.23], [2.0, 2.62, 3.82], [9.02, 2.86, 1.14], [9.04, 6.35, 9.69], [3.82, 1.55, 4.83], [9.07, 5.63, 1.65], [8.48, 3.07, 3.8], [7.49, 4.7, 7.84], [0.07, 1.56, 10.06], [1.5, 10.24, 0.44], [4.1, 3.34, 2.61], [5.26, 7.49, 3.86], [0.6, 6.48, 6.24], [5.01, 3.2, 6.94], [2.6, 10.17, 6.03], [10.09, 7.7, 2.41], [1.15, 0.38, 4.31], [6.31, 2.04, 4.41], [4.47, 8.52, 5.94], [7.96, 0.97, 2.36], [3.94, 6.89, 0.2], [5.27, 0.44, 6.51], [2.39, 7.12, 2.56], [6.55, 4.81, 3.42], [10.13, 5.02, 7.84], [9.33, 9.57, 3.62], [5.1, 1.13, 8.84], [4.53, 2.11, 0.59], [4.36, 8.62, 1.98], [1.09, 1.76, 6.2], [1.42, 0.17, 8.22], [0.29, 4.42, 0.06], [6.56, 2.9, 1.77], [6.4, 6.64, 1.54], [1.41, 9.32, 2.47], [6.91, 8.95, 2.61], [8.75, 5.43, 5.57], [3.88, 9.83, 10.35], [5.74, 0.24, 1.4], [2.98, 4.96, 6.94], [4.24, 4.28, 4.8], [0.04, 9.47, 6.52], [2.61, 5.0, 0.97], [1.1, 3.02, 8.32], [3.03, 6.54, 4.93], [1.05, 4.23, 5.46], [7.89, 6.92, 3.51], [8.94, 3.16, 8.99], [3.27, 3.69, 9.5], [1.16, 8.25, 4.64], [5.35, 10.23, 3.93], [5.93, 8.63, 0.02], [3.09, 0.78, 2.33], [0.06, 1.41, 2.5], [8.3, 8.14, 0.89], [4.18, 7.33, 8.25], [8.51, 7.15, 7.3], [1.76, 2.69, 1.14], [5.2, 4.64, 0.6], [7.3, 1.94, 7.19], [2.19, 8.49, 9.28], [9.05, 0.97, 5.21], [0.87, 7.18, 0.39], [8.03, 9.91, 7.23], [6.02, 8.8, 7.81], [9.36, 3.18, 6.39], [0.12, 3.9, 2.86], [2.03, 5.83, 8.98], [0.21, 6.05, 3.93], [9.93, 9.45, 9.25], [6.51, 6.51, 9.28], [7.05, 8.75, 5.34]], "Si": [[4.8, 5.09, 8.54], [7.6, 4.59, 0.13], [4.41, 5.75, 2.54], [9.29, 7.77, 5.17], [0.31, 7.45, 8.33], [9.71, 9.98, 1.22], [3.25, 9.15, 3.99], [7.87, 8.45, 9.09], [2.67, 1.47, 9.69], [2.26, 4.87, 3.38], [3.77, 9.71, 7.98], [6.98, 3.84, 5.64], [9.66, 1.17, 7.76]], "Zr": [[5.9, 6.26, 6.22], [7.67, 0.77, 9.89]]}}, "density": {"method": "The volume that VASP's r²SCAN gave after the learned potential's quench.", "known_error": "Against 31 measured amorphous metals it was 3% high on average, and its root-mean-square error in a change was 9%.", "g_per_cm3": 7.05}}